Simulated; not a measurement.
{"formula": "C2H6GaI3Se", "space_group": "P2_1/c", "property": "Bader charges", "method": {"name": "r²SCAN+rVV10, with Bader's analysis of the density", "program": "our DFT code", "known_error": "In our tests on over 100 crystals, our DFT code's and VASP's mean charges of an element differed by 0.01 e in the median, and by about 0.3 e at most, in perchlorates, where our DFT code's match a calculation with all the electrons."}, "notes": ["A Bader charge is not an oxidation state: in a salt it's usually smaller, and in an alloy it also counts how the atoms share the space.", "Our own script averages the atoms' charges, and gives any maximum of the density on a bond between two like atoms of a non-metal or metalloid to those atoms.", "The values leave out spin–orbit coupling.", "The remaining notes are on the crystal's structure and ground state.", "In a crystal of molecules, the gap in r²SCAN+rVV10 was typically 35 to 45% narrower than by G₀W₀ in our tests.", "With spin–orbit coupling a gap in r²SCAN+rVV10 is usually too narrow, so it needn't be nearer the real one than the gap without."], "caution": "The crystal's structure or ground state is in some doubt; see the notes after the results.", "values": {"mean_charges_e": {"Ga": 1.04, "C": -0.25, "H": 0.08, "Se": 0.23, "I": -0.42}, "mean_basin_volumes_Å3": {"Ga": 15.1, "C": 11.8, "H": 6.8, "Se": 26.4, "I": 52.4}}, "structure": {"cell": {"a": 7.567, "b": 12.63, "c": 12.281, "beta": 115.78}, "sites": [["Ga", "4e", 0.2347, 0.2011, 0.363], ["C", "4e", 0.1307, 0.6548, 0.8405], ["C", "4e", 0.2561, 0.6691, 0.2323], ["H", "4e", 0.0206, 0.5942, 0.8261], ["H", "4e", 0.1182, 0.7195, 0.8953], ["H", "4e", 0.216, 0.6175, 0.289], ["H", "4e", 0.277, 0.6204, 0.8791], ["H", "4e", 0.2403, 0.6292, 0.15], ["H", "4e", 0.4044, 0.6998, 0.2816], ["Se", "4e", 0.0808, 0.7092, 0.6815], ["I", "4e", 0.1855, 0.0939, 0.1766], ["I", "4e", 0.2911, 0.0907, 0.5476], ["I", "4e", 0.4705, 0.1443, 0.9096]], "relaxed_in": "r²SCAN+rVV10", "starting_structure": "a calculated one from the Materials Project"}, "ground_state": {"method": "r²SCAN+rVV10", "program": "our DFT code", "energy_above_hull_meV_per_atom": 16, "magnetic_order": "none"}, "notes_on_the_results": {"notes": ["The remaining notes are on the crystal's structure and ground state.", "The ground state's band edges weren't searched for again with spin–orbit coupling, so its gap with that may be too wide."]}, "run_times": {"this_property": ["Our DFT code, r²SCAN+rVV10 single point with Bader charges (52 atoms, 45 k-points): 96 s on 16 vCPUs (Intel Xeon)."]}}